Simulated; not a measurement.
{"material": "amorphous Zn₃₆Sn₃₀Ga₂₉In₅ oxide", "nominal_atomic_percent": {"Ga": 11.74, "In": 2.02, "O": 59.51, "Sn": 12.15, "Zn": 14.57}, "how_its_cells_were_made": "The learned potential PET-MAD-S 1.6 cooled 6 melts of about 102 atoms (starting temperature 3400 to 3900 K) at 75 to 85 K/ps, with its pressure corrected to DFT's, to 45% of their starting temperature, and then to 300 K in a few ps. VASP, in r²SCAN+rVV10 without spin, then relaxed each glass's atoms and volume at 0 K. Springs kept the hot anions from pairing. So fast a quench leaves more disorder than a real glass has, and the composition may really crystallise or unmix.", "cells": 6, "density": {"method": "The volume that VASP's r²SCAN+rVV10 gave after the learned potential's quench.", "known_error": "It was 4% from the measured density (root mean square) in 45 oxide glasses and dense films.", "g_per_cm3": 5.99}, "thermal_conductivity": {"method": "Calculated by the harmonic theory of Allen and Feldman, in r²SCAN+rVV10 without spin, by our plane-wave PAW DFT code. That relaxed each cell's atoms again at its volume, to 0.003 eV/Å, and found its force constants by perturbation theory, at 500 eV and Γ. They were interpolated to 4×4×4 wavevectors, with the long-ranged forces of the Born charges. A mode's diffusivity sums its couplings to the others by the heat flux, and we gave that sum's delta function a Gaussian's standard deviation of 1 to 1.1 meV, which is four spacings of the lower half of the modes. The modes have Bose–Einstein statistics, and the structure is frozen at every temperature. Anharmonicity, the long free paths of sound waves, any electrons' heat and a film's interfaces are left out.", "known_error": "It usually reads low, and it failed its check on films. For about 55 bulk oxide glasses at room temperature, it gave a median 0.8 of the measured value, and 0.65 to 1.1 for eight in ten. About a quarter of those were measured as diffusivities, which we multiplied by our own heat capacities. For 19 oxide and nitride films the median was 0.8 too, but that range was 0.5 to 1.6, and it predicted the changes between one laboratory's films no better than assuming none. In–Zn and In–Ga–Zn oxides read 0.45 to 0.75, and no oxide of Hf or Zr could be checked. Other temperatures are nearly unchecked, and the cold values can be much lower still, as Si₃N₄'s was at 100 K.", "numerical_tests": "In tests on three to fourteen oxide cells each, other k-points, a higher cutoff or HSE06 moved the value at 300 K by under 2%. Twice the atoms moved Al₂O₃'s by 2%, and SiO₂'s by −1 ± 8%. VASP's force constants, with our own sum, agreed within 3% in two cells.", "at_300_k_w_per_m_k": 0.817, "its_standard_error_over_the_cells": 0.008, "by_cell_at_300_k_w_per_m_k": {"1": 0.802, "2": 0.807, "3": 0.805, "4": 0.807, "5": 0.837, "6": 0.845}, "thermal_diffusivity_at_300_k_mm2_per_s": 0.313, "by_temperature_w_per_m_k": {"100 K": 0.452, "150 K": 0.599, "200 K": 0.699, "250 K": 0.769, "300 K": 0.817, "400 K": 0.876, "500 K": 0.909, "600 K": 0.928}}, "minimum_thermal_conductivity": {"method": "Cahill and Pohl's formula, for comparison, with the speeds of sound from Voigt's averages of VASP's r²SCAN+rVV10 elastic constants. For those a learned potential proposed how the ions follow a strain.", "known_error": "For about 75 oxides and nitrides, the value at 300 K was a median 1.0 times the measured one, and 0.7 to 1.6 for eight in ten. Such cells' Young's moduli average about a fifth under the measured ones, so the speeds are probably a tenth low.", "longitudinal_and_transverse_speeds_km_per_s": [5.25, 2.7], "at_300_k_w_per_m_k": 0.99, "at_high_temperature_w_per_m_k": 1.1}, "thermodynamics": {"method": "Our harmonic sums over the same r²SCAN+rVV10 modes of our DFT code, at constant volume.", "known_error": "They weren't checked against measurements. They leave out anharmonicity, expansion, the glass transition and the configurational entropy.", "heat_capacity_j_per_g_k": {"100 K": 0.19, "150 K": 0.279, "200 K": 0.347, "250 K": 0.398, "300 K": 0.436, "400 K": 0.483, "500 K": 0.51, "600 K": 0.526}, "vibrational_entropy_at_300_k_j_per_k_and_mole_of_atoms": 20.8, "zero_point_energy_mev_per_atom": 65.6}, "vibrations": {"method": "Our sums over the same harmonic r²SCAN+rVV10 modes and Allen–Feldman diffusivities of our DFT code, with the cells pooled. A participation ratio is 1 where all atoms share a mode's energy equally.", "known_error": "They weren't checked against measurements. In four cells of various glasses, VASP's wavenumbers agreed within about 5 cm⁻¹ (root mean square). So small a cell describes the lowest band poorly, and overstates a localised mode's participation ratio.", "columns": ["per cent of the modes", "their mean diffusivity in mm²/s", "per cent of the conductivity at 300 K", "their mean participation ratio at Γ", "per cent of the infrared intensity at Γ, by the Born charges of every cell"], "by_wavenumber_per_cm": {"0 to 50": [1.5, 0.905, 5.7, 0.18, 0.2], "50 to 100": [8.2, 0.469, 15.9, 0.28, 1.1], "100 to 150": [11.5, 0.399, 18.6, 0.33, 2.0], "150 to 200": [10.0, 0.379, 14.8, 0.38, 3.4], "200 to 250": [8.8, 0.33, 11.1, 0.4, 5.9], "250 to 300": [7.9, 0.25, 7.1, 0.39, 7.0], "300 to 350": [6.7, 0.201, 4.6, 0.34, 7.6], "350 to 400": [5.5, 0.2, 3.5, 0.26, 10.5], "400 to 450": [5.6, 0.221, 3.7, 0.23, 13.5], "450 to 500": [5.8, 0.241, 3.9, 0.25, 15.6], "500 to 550": [6.1, 0.24, 3.7, 0.25, 10.1], "550 to 600": [6.1, 0.229, 3.2, 0.24, 8.5], "600 to 650": [5.2, 0.194, 2.1, 0.2, 4.9], "650 to 700": [4.8, 0.156, 1.4, 0.15, 4.5], "700 to 750": [3.7, 0.105, 0.6, 0.1, 2.9], "750 to 800": [2.1, 0.054, 0.2, 0.05, 1.9], "800 to 850": [0.4, 0.029, 0.0, 0.02, 0.4], "850 to 900": [0.1, 0.008, 0.0, 0.01, 0.1], "900 to 950": [0.1, 0.013, 0.0, 0.01, 0.1]}}, "dielectric_response": {"method": "Perturbation theory in r²SCAN+rVV10 by our DFT code, on a shifted 2×2×2 mesh, with the ions' part from the harmonic modes at Γ. One soft mode can dominate that part in a cell, so these are medians over every cell.", "known_error": "These weren't themselves checked against measurements. In 356 oxide cells both constants were a median 2% above those of a method in VASP, whose static constant erred by about 25% against measured oxides. That one was 1.6 to 1.8 times too high for five of nine films with much La or Zr, and only 0.4 to 0.6 of the four highest measured constants, those of Nb₂O₅, SrTa₂O₆, LaLuO₃ and a bismuth borate.", "electronic_dielectric_constant": 4.09, "static_dielectric_constant": 14.0, "mean_born_charges_e": {"Ga": 3.0, "In": 3.26, "O": -2.05, "Sn": 3.96, "Zn": 2.17}}, "run_times": ["r²SCAN+rVV10 relaxation, perturbation theory with a field and Allen–Feldman sums in our DFT code, 6 runs (99 to 104 atoms): 563 to 870 s each on 16 vCPUs (AMD EPYC)."]}